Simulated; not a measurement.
{"formula": "C4H5N9Zn", "space_group": "P2_1/c", "property": "orbital make-up of the electronic states", "method": {"name": "r²SCAN+rVV10, with Löwdin's projections of the states", "program": "our DFT code", "known_error": "In our tests on 61 crystals, our DFT code and VASP agreed within 0.05 eV on a centre and 1 point on a share nine times in ten, but another choice of orbitals often changes a share by 10 to 60% of itself, and typically moves a centre by 0.1 eV, or by 0.3 for an early metal's d and 0.7 for a metal's p."}, "notes": ["Our DFT code projects the states on free atoms' orbitals, made orthogonal by Löwdin's method, and our own script averages over energy, so counts and shares are approximate.", "A shell's centre is the mean energy of the middle 80% of its filled states, over all its element's atoms, and its marks are the means around their 10% and 90% points. Its count includes its share of the bonds, so a formally empty shell has one too.", "In our tests against measurement (in arXiv:1505.05245 and arXiv:2007.11150), r²SCAN put the d states of Zn and Cd 1.6 to 3.2 eV too high.", "Energies are from the valence-band top, and states are counted down to −12 eV, or −17 for Zn 3d. A shell may have gaps between its marks, so its centre is a mean and needn't be a level. Weight in a distant band can pull a mark far out, and the centre too.", "The shares of the highest filled and the lowest empty state are means over any states that are degenerate with them. Those within 0.3 eV can differ, since a flatter band nearby can outweigh that state.", "The rest of the states lies in shells that aren't named, such as most elements' outer s, or in no orbital, as between the atoms. Most metals' empty p shells aren't projected on, so their neighbours' counts and shares take in part of that weight.", "The remaining notes are on the crystal's structure and ground state.", "The gap in r²SCAN+rVV10 is typically 20 to 30% too narrow, by our tests."], "caution": "Some of these results are doubtful; see the notes after them.", "structure": {"cell": {"a": 7.669, "b": 13.681, "c": 10.192, "beta": 129.6}, "sites": [["Zn", "4e", 0.0185, 0.1363, 0.4586], ["C", "4e", 0.016, 0.7462, 0.7954], ["C", "4e", 0.2111, 0.6958, 0.8259], ["C", "4e", 0.4375, 0.571, 0.3167], ["C", "4e", 0.4578, 0.6633, 0.4025], ["N", "4e", 0.0784, 0.2287, 0.634], ["N", "4e", 0.0969, 0.1818, 0.3172], ["N", "4e", 0.246, 0.5472, 0.1635], ["N", "4e", 0.2548, 0.2085, 0.2075], ["N", "4e", 0.2819, 0.0418, 0.6305], ["N", "4e", 0.2647, 0.1548, 0.316], ["N", "4e", 0.3088, 0.7383, 0.2748], ["N", "4e", 0.4104, 0.5002, 0.6224], ["N", "4e", 0.4871, 0.0699, 0.7587], ["H", "4e", 0.1506, 0.6304, 0.7458], ["H", "4e", 0.3324, 0.671, 0.9583], ["H", "4e", 0.3954, 0.721, 0.7493], ["H", "4e", 0.3651, 0.1854, 0.0093], ["H", "4e", 0.4034, 0.6481, 0.477]], "relaxed_in": "r²SCAN+rVV10", "starting_structure": "a measured one from the Crystallography Open Database"}, "values": {"filled_shells": {"Zn 3d": {"electrons_per_atom": 9.9, "centre_eV": -4.91, "lower_mark_eV": -6.2, "upper_mark_eV": -2.9}, "C 2p": {"electrons_per_atom": 2.6, "centre_eV": -5.54, "lower_mark_eV": -10.5, "upper_mark_eV": -1.5}, "N 2p": {"electrons_per_atom": 3.4, "centre_eV": -4.25, "lower_mark_eV": -10.0, "upper_mark_eV": -1.0}, "H 1s": {"electrons_per_atom": 0.7, "centre_eV": -5.42, "lower_mark_eV": -10.4, "upper_mark_eV": -1.6}}, "shares_within_0.3_eV_of_the_valence_band_top_percent": {"N 2p": 69, "H 1s": 9, "C 2p": 8, "Zn 3d": 4, "the rest": 9}, "shares_within_0.3_eV_of_the_conduction_band_bottom_percent": {"N 2p": 88, "C 2p": 4, "H 1s": 1, "the rest": 6}, "shares_of_the_highest_filled_state_percent": {"N 2p": 71, "H 1s": 8, "C 2p": 7, "Zn 3d": 5, "the rest": 8}, "shares_of_the_lowest_empty_state_percent": {"N 2p": 86, "C 2p": 5, "H 1s": 1, "Zn 3d": 1, "the rest": 7}}, "ground_state": {"method": "r²SCAN+rVV10", "program": "our DFT code", "energy_above_hull_meV_per_atom": 242, "magnetic_order": "none"}, "notes_on_the_results": {"notes": ["What a shell has below the lowest energy that is counted, as in the 2s bands of N, O and F, is left out, so its count can be short. That limit may run through a band here, so the marks and centres of C 2p and H 1s may depend on it.", "The remaining notes are on the crystal's structure and ground state.", "Its volume ends 7% smaller than in the measured structure from which it began. The calculation leaves out thermal and zero-point expansion."]}, "run_times": {"this_property": ["Our DFT code, r²SCAN+rVV10 single point with density of states (76 atoms, 48 k-points, 224-point k-mesh for the density of states): 3.7 min on 16 vCPUs (AMD EPYC)."]}}